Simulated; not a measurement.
{"formula": "SiP", "space_group": "Cmc2_1", "property": "infrared spectrum", "method": {"name": "r²SCAN+rVV10, from the harmonic vibrations at Γ and the Born charges, with the response to a field in r²SCAN", "program": "dft", "known_error": "In our tests of r²SCAN on 200 measured infrared and Raman lines of 41 crystals, half of the frequencies were within 1.6% and nine in ten within 7%, soft ones worst, but no intensity was compared with a measurement."}, "notes": ["By symmetry, the optical modes are 12A2, seen in Raman spectra alone; and 23A1 + 11B1 + 23B2, seen in both Raman and infrared spectra.", "Only a few kinds of bond are examined in naming a mode's motion, so it may also stretch others.", "The lines are at their harmonic, transverse frequencies. Stability away from Γ wasn't calculated. Intensities are areas, averaged over directions and for a mole of the formula as it's written. A relative one has the largest as 100, and is null where symmetry forbids the line. Brackets give the direction of the field that is absorbed. Only the main shares of the kinetic energy are given.", "The remaining notes are on the crystal's structure and ground state.", "The gap in r²SCAN+rVV10 is typically 20 to 30% too narrow, by our tests."], "values": {"infrared_active_lines": 57, "strongest_line_cm-1": 470, "its_intensity_km_per_mol": 185, "total_intensity_km_per_mol": 384, "highest_polar_longitudinal_frequency_cm-1": 553, "lines": [{"frequency_cm-1": 30, "symmetry": "A2", "relative_intensity": null, "raman_active": true, "kinetic_energy": "P 52%, Si 48%"}, {"frequency_cm-1": 41, "symmetry": "A1 (∥ c)", "relative_intensity": 0, "raman_active": true, "kinetic_energy": "P 51%, Si 49%"}, {"frequency_cm-1": 53, "symmetry": "B2 (∥ b)", "relative_intensity": 0, "raman_active": true, "kinetic_energy": "P 52%, Si 48%"}, {"frequency_cm-1": 100, "symmetry": "B2 (∥ b)", "relative_intensity": 0, "raman_active": true, "kinetic_energy": "P 55%, Si 45%"}, {"frequency_cm-1": 107, "symmetry": "A1 (∥ c)", "relative_intensity": 0, "raman_active": true, "kinetic_energy": "P 56%, Si 44%"}, {"frequency_cm-1": 114, "symmetry": "B1 (∥ a)", "relative_intensity": 0, "raman_active": true, "kinetic_energy": "P 54%, Si 46%"}, {"frequency_cm-1": 114, "symmetry": "A2", "relative_intensity": null, "raman_active": true, "kinetic_energy": "P 54%, Si 46%"}, {"frequency_cm-1": 116, "symmetry": "A1 (∥ c)", "relative_intensity": 0, "raman_active": true, "kinetic_energy": "P 53%, Si 47%"}, {"frequency_cm-1": 122, "symmetry": "B2 (∥ b)", "relative_intensity": 0, "raman_active": true, "kinetic_energy": "P 52%, Si 48%"}, {"frequency_cm-1": 135, "symmetry": "A1 (∥ c)", "relative_intensity": 0, "raman_active": true, "kinetic_energy": "P 58%, Si 42%"}, {"frequency_cm-1": 143, "symmetry": "B2 (∥ b)", "relative_intensity": 0, "raman_active": true, "kinetic_energy": "P 56%, Si 44%"}, {"frequency_cm-1": 143, "symmetry": "A2", "relative_intensity": null, "raman_active": true, "kinetic_energy": "P 54%, Si 46%"}, {"frequency_cm-1": 144, "symmetry": "B1 (∥ a)", "relative_intensity": 0, "raman_active": true, "kinetic_energy": "P 54%, Si 46%"}, {"frequency_cm-1": 147, "symmetry": "A2", "relative_intensity": null, "raman_active": true, "kinetic_energy": "P 52%, Si 48%"}, {"frequency_cm-1": 148, "symmetry": "B1 (∥ a)", "relative_intensity": 0, "raman_active": true, "kinetic_energy": "P 52%, Si 48%"}, {"frequency_cm-1": 165, "symmetry": "A1 (∥ c)", "relative_intensity": 0, "raman_active": true, "kinetic_energy": "P 61%, Si 39%"}, {"frequency_cm-1": 170, "symmetry": "B1 (∥ a)", "relative_intensity": 0, "raman_active": true, "kinetic_energy": "P 54%, Si 46%"}, {"frequency_cm-1": 170, "symmetry": "A2", "relative_intensity": null, "raman_active": true, "kinetic_energy": "P 54%, Si 46%"}, {"frequency_cm-1": 172, "symmetry": "B2 (∥ b)", "relative_intensity": 0, "raman_active": true, "kinetic_energy": "P 61%, Si 39%"}, {"frequency_cm-1": 176, "symmetry": "A2", "relative_intensity": null, "raman_active": true, "kinetic_energy": "P 53%, Si 47%"}, {"frequency_cm-1": 176, "symmetry": "B1 (∥ a)", "relative_intensity": 0, "raman_active": true, "kinetic_energy": "P 53%, Si 47%"}, {"frequency_cm-1": 187, "symmetry": "A1 (∥ c)", "relative_intensity": 0, "raman_active": true, "kinetic_energy": "P 50%, Si 50%"}, {"frequency_cm-1": 190, "symmetry": "B2 (∥ b)", "relative_intensity": 0, "raman_active": true, "kinetic_energy": "P 53%, Si 47%"}, {"frequency_cm-1": 219, "symmetry": "B2 (∥ b)", "relative_intensity": 0, "raman_active": true, "kinetic_energy": "P 75%, Si 25%"}, {"frequency_cm-1": 232, "symmetry": "A1 (∥ c)", "relative_intensity": 1, "raman_active": true, "kinetic_energy": "P 77%, Si 23%"}, {"frequency_cm-1": 239, "symmetry": "B2 (∥ b)", "relative_intensity": 5, "raman_active": true, "kinetic_energy": "Si 59%, P 41%"}, {"frequency_cm-1": 245, "symmetry": "A1 (∥ c)", "relative_intensity": 0, "raman_active": true, "kinetic_energy": "Si 59%, P 41%"}, {"frequency_cm-1": 255, "symmetry": "B2 (∥ b)", "relative_intensity": 0, "raman_active": true, "kinetic_energy": "P 82%, Si 18%"}, {"frequency_cm-1": 262, "symmetry": "A1 (∥ c)", "relative_intensity": 0, "raman_active": true, "kinetic_energy": "P 82%, Si 18%"}, {"frequency_cm-1": 291, "symmetry": "A1 (∥ c)", "relative_intensity": 0, "raman_active": true, "kinetic_energy": "P 82%, Si 18%"}, {"frequency_cm-1": 297, "symmetry": "B2 (∥ b)", "relative_intensity": 1, "raman_active": true, "kinetic_energy": "P 82%, Si 18%"}, {"frequency_cm-1": 307, "symmetry": "B2 (∥ b)", "relative_intensity": 0, "raman_active": true, "kinetic_energy": "P 93%"}, {"frequency_cm-1": 308, "symmetry": "A1 (∥ c)", "relative_intensity": 0, "raman_active": true, "kinetic_energy": "P 93%"}, {"frequency_cm-1": 361, "symmetry": "B2 (∥ b)", "relative_intensity": 18, "raman_active": true, "kinetic_energy": "P 70%, Si 30%"}, {"frequency_cm-1": 362, "symmetry": "A1 (∥ c)", "relative_intensity": 0, "raman_active": true, "kinetic_energy": "P 70%, Si 30%"}, {"frequency_cm-1": 393, "symmetry": "B2 (∥ b)", "relative_intensity": 0, "raman_active": true, "kinetic_energy": "P 70%, Si 30%", "motion": "stretches Si–P"}, {"frequency_cm-1": 395, "symmetry": "A1 (∥ c)", "relative_intensity": 0, "raman_active": true, "kinetic_energy": "P 70%, Si 30%", "motion": "stretches Si–P"}, {"frequency_cm-1": 401, "symmetry": "A1 (∥ c)", "relative_intensity": 0, "raman_active": true, "kinetic_energy": "P 55%, Si 45%"}, {"frequency_cm-1": 401, "symmetry": "B2 (∥ b)", "relative_intensity": 6, "raman_active": true, "kinetic_energy": "P 55%, Si 45%"}, {"frequency_cm-1": 440, "symmetry": "A2", "relative_intensity": null, "raman_active": true, "kinetic_energy": "Si 52%, P 48%", "motion": "stretches Si–P"}, {"frequency_cm-1": 441, "symmetry": "B1 (∥ a)", "relative_intensity": 2, "raman_active": true, "kinetic_energy": "Si 51%, P 49%", "motion": "stretches Si–P"}, {"frequency_cm-1": 442, "symmetry": "B1 (∥ a)", "relative_intensity": 0, "raman_active": true, "kinetic_energy": "Si 54%, P 46%", "motion": "stretches Si–P"}, {"frequency_cm-1": 443, "symmetry": "A2", "relative_intensity": null, "raman_active": true, "kinetic_energy": "Si 53%, P 47%", "motion": "stretches Si–P"}, {"frequency_cm-1": 449, "symmetry": "A2", "relative_intensity": null, "raman_active": true, "kinetic_energy": "Si 54%, P 46%", "motion": "stretches Si–P"}, {"frequency_cm-1": 450, "symmetry": "B1 (∥ a)", "relative_intensity": 6, "raman_active": true, "kinetic_energy": "Si 54%, P 46%", "motion": "stretches Si–P"}, {"frequency_cm-1": 458, "symmetry": "A2", "relative_intensity": null, "raman_active": true, "kinetic_energy": "Si 54%, P 46%", "motion": "stretches Si–P"}, {"frequency_cm-1": 458, "symmetry": "B1 (∥ a)", "relative_intensity": 0, "raman_active": true, "kinetic_energy": "Si 54%, P 46%", "motion": "stretches Si–P"}, {"frequency_cm-1": 458, "symmetry": "A1 (∥ c)", "relative_intensity": 0, "raman_active": true, "kinetic_energy": "Si 70%, P 30%", "motion": "stretches Si–P"}, {"frequency_cm-1": 458, "symmetry": "B2 (∥ b)", "relative_intensity": 0, "raman_active": true, "kinetic_energy": "Si 70%, P 30%", "motion": "stretches Si–P"}, {"frequency_cm-1": 466, "symmetry": "A2", "relative_intensity": null, "raman_active": true, "kinetic_energy": "Si 54%, P 46%", "motion": "stretches Si–P"}, {"frequency_cm-1": 467, "symmetry": "B1 (∥ a)", "relative_intensity": 2, "raman_active": true, "kinetic_energy": "Si 54%, P 46%", "motion": "stretches Si–P"}, {"frequency_cm-1": 468, "symmetry": "B2 (∥ b)", "relative_intensity": 34, "raman_active": true, "kinetic_energy": "Si 66%, P 34%", "motion": "stretches Si–P"}, {"frequency_cm-1": 470, "symmetry": "A1 (∥ c)", "relative_intensity": 0, "raman_active": true, "kinetic_energy": "Si 67%, P 33%", "motion": "stretches Si–P"}, {"frequency_cm-1": 470, "symmetry": "B1 (∥ a)", "relative_intensity": 100, "raman_active": true, "kinetic_energy": "Si 52%, P 48%", "motion": "stretches Si–P"}, {"frequency_cm-1": 471, "symmetry": "A2", "relative_intensity": null, "raman_active": true, "kinetic_energy": "Si 52%, P 48%", "motion": "stretches Si–P"}, {"frequency_cm-1": 484, "symmetry": "B2 (∥ b)", "relative_intensity": 3, "raman_active": true, "kinetic_energy": "Si 66%, P 34%", "motion": "stretches Si–P"}, {"frequency_cm-1": 484, "symmetry": "A1 (∥ c)", "relative_intensity": 2, "raman_active": true, "kinetic_energy": "Si 64%, P 36%", "motion": "stretches Si–P"}, {"frequency_cm-1": 493, "symmetry": "B2 (∥ b)", "relative_intensity": 0, "raman_active": true, "kinetic_energy": "Si 69%, P 31%", "motion": "stretches Si–P"}, {"frequency_cm-1": 493, "symmetry": "A1 (∥ c)", "relative_intensity": 0, "raman_active": true, "kinetic_energy": "Si 69%, P 31%", "motion": "stretches Si–P"}, {"frequency_cm-1": 500, "symmetry": "B2 (∥ b)", "relative_intensity": 8, "raman_active": true, "kinetic_energy": "Si 66%, P 34%", "motion": "stretches Si–P"}, {"frequency_cm-1": 502, "symmetry": "A1 (∥ c)", "relative_intensity": 3, "raman_active": true, "kinetic_energy": "Si 69%, P 31%", "motion": "stretches Si–P"}, {"frequency_cm-1": 503, "symmetry": "A1 (∥ c)", "relative_intensity": 0, "raman_active": true, "kinetic_energy": "Si 64%, P 36%", "motion": "stretches Si–P"}, {"frequency_cm-1": 504, "symmetry": "B2 (∥ b)", "relative_intensity": 0, "raman_active": true, "kinetic_energy": "Si 64%, P 36%", "motion": "stretches Si–P"}, {"frequency_cm-1": 517, "symmetry": "A1 (∥ c)", "relative_intensity": 0, "raman_active": true, "kinetic_energy": "Si 82%, P 18%", "motion": "stretches Si–Si and Si–P"}, {"frequency_cm-1": 517, "symmetry": "B2 (∥ b)", "relative_intensity": 0, "raman_active": true, "kinetic_energy": "Si 82%, P 18%", "motion": "stretches Si–Si and Si–P"}, {"frequency_cm-1": 539, "symmetry": "A1 (∥ c)", "relative_intensity": 0, "raman_active": true, "kinetic_energy": "Si 81%, P 19%", "motion": "stretches Si–P and Si–Si"}, {"frequency_cm-1": 543, "symmetry": "B2 (∥ b)", "relative_intensity": 15, "raman_active": true, "kinetic_energy": "Si 82%, P 18%", "motion": "stretches Si–P and Si–Si"}, {"frequency_cm-1": 553, "symmetry": "B2 (∥ b)", "relative_intensity": 0, "raman_active": true, "kinetic_energy": "Si 85%", "motion": "stretches Si–Si and Si–P"}, {"frequency_cm-1": 553, "symmetry": "A1 (∥ c)", "relative_intensity": 0, "raman_active": true, "kinetic_energy": "Si 85%", "motion": "stretches Si–Si and Si–P"}]}, "structure": {"cell": {"a": 3.518, "b": 20.508, "c": 13.829}, "sites": [["Si", "4a", 0, 0.0599, 0], ["Si", "4a", 0, 0.1707, 0.0416], ["Si", "4a", 0, 0.202, 0.6129], ["Si", "4a", 0, 0.205, 0.4438], ["Si", "4a", 0, 0.4326, 0.9288], ["Si", "4a", 0, 0.4356, 0.0981], ["P", "4a", 0, 0.0004, 0.6401], ["P", "4a", 0, 0.1138, 0.3521], ["P", "4a", 0, 0.2311, 0.9018], ["P", "4a", 0, 0.3106, 0.6423], ["P", "4a", 0, 0.3444, 0.1897], ["P", "4a", 0, 0.4589, 0.3993]], "relaxed_in": "r²SCAN+rVV10", "starting_structure": "a measured one from the Crystallography Open Database"}, "measured": ["The measured highest Raman-active phonon that isn't an LO mode is 554 cm⁻¹, by Raman scattering, on thin flakes (Xie et al., Nanoscale, 2023).", "A measured frequency includes anharmonicity, which a harmonic one leaves out, and a mode that the measurement doesn't see can lie higher."], "ground_state": {"method": "r²SCAN+rVV10", "program": "dft", "energy_above_hull_meV_per_atom": 0, "magnetic_order": "none"}, "notes_on_the_results": {"notes": ["The Born charges, as means over directions and each element's atoms, are 1.22 for Si and −1.22 for P. A line's dipole needn't follow from the mean Born charges, since their principal values run from 0.15 to 1.87 for Si and from −1.94 to −0.04 for P."]}, "run_times": {"this_property": ["r²SCAN+rVV10 finite-difference Γ-point phonons with their ground state (24 atoms, 40 k-points): 4.5 min on 16 vCPUs (AMD EPYC).", "r²SCAN DFPT permittivity and Born charges with their ground state (24 atoms, 40 k-points, further k-points of its own for the field's response): 90 s on 16 vCPUs (AMD EPYC).", "Together these used 97 vCPU-minutes."]}}